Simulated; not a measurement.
{"formula": "CaYAl3O7", "space_group": "P2_1", "property": "electric field gradients and quadrupole couplings", "method": {"name": "r²SCAN", "program": "dft", "known_error": "In our tests on 74 crystals, 83 quadrupole couplings of various elements lay typically 10% from the measured ones, and within 25% four times in five, though small ones can be far off."}, "notes": ["The gradients are for atoms at rest. Vzz is the tensor's principal value of largest size. A coupling is the size of eQVzz/h, for the isotope's tabulated quadrupole moment Q (Stone, IAEA, INDC(NDS)-0833, 2021). A site's number counts its element's sites in the structure's order.", "The remaining notes are on the crystal's structure and ground state.", "The gap in r²SCAN is typically 20 to 30% too narrow, by our tests."], "caution": "The crystal's structure or ground state is in some doubt; see the notes after the results.", "values": {"sites": {"Ca": {"Vzz_1e21_V_per_m2": -4.18, "asymmetry": 0.2, "isotope": "43Ca", "quadrupole_coupling_size_MHz": 4.12, "highest_NQR_line_MHz": 0.88}, "Y": {"Vzz_1e21_V_per_m2": -10.1, "asymmetry": 0.16}, "Al1": {"Vzz_1e21_V_per_m2": -1.9, "asymmetry": 0.52, "Vzz_axis": "towards a neighbouring O", "isotope": "27Al", "quadrupole_coupling_size_MHz": 6.75, "highest_NQR_line_MHz": 1.93}, "Al2": {"Vzz_1e21_V_per_m2": -2.23, "asymmetry": 0.48, "Vzz_axis": "along a (towards a neighbouring O)", "isotope": "27Al", "quadrupole_coupling_size_MHz": 7.89, "highest_NQR_line_MHz": 2.27}, "Al3": {"Vzz_1e21_V_per_m2": 0.56, "asymmetry": 0.75, "Vzz_axis": "at 83° to its shortest bond (to O)", "isotope": "27Al", "quadrupole_coupling_size_MHz": 1.97, "highest_NQR_line_MHz": 0.543}, "O1": {"Vzz_1e21_V_per_m2": -1.9, "asymmetry": 0.56, "isotope": "17O", "quadrupole_coupling_size_MHz": 1.18, "highest_NQR_line_MHz": 0.335}, "O2": {"Vzz_1e21_V_per_m2": 1.21, "asymmetry": 0.4, "isotope": "17O", "quadrupole_coupling_size_MHz": 0.75, "highest_NQR_line_MHz": 0.218}, "O3": {"Vzz_1e21_V_per_m2": -0.62, "asymmetry": 0.64, "isotope": "17O", "quadrupole_coupling_size_MHz": 0.386, "highest_NQR_line_MHz": 0.108}, "O4": {"Vzz_1e21_V_per_m2": -0.98, "asymmetry": 0.15, "isotope": "17O", "quadrupole_coupling_size_MHz": 0.605, "highest_NQR_line_MHz": 0.181}, "O5": {"Vzz_1e21_V_per_m2": -0.57, "asymmetry": 0.56, "isotope": "17O", "quadrupole_coupling_size_MHz": 0.351, "highest_NQR_line_MHz": 0.1}, "O6": {"Vzz_1e21_V_per_m2": -1.46, "asymmetry": 0.47, "isotope": "17O", "quadrupole_coupling_size_MHz": 0.904, "highest_NQR_line_MHz": 0.261}, "O7": {"Vzz_1e21_V_per_m2": 1.33, "asymmetry": 0.79, "isotope": "17O", "quadrupole_coupling_size_MHz": 0.823, "highest_NQR_line_MHz": 0.225}}}, "structure": {"cell": {"a": 5.044, "b": 7.675, "c": 7.693, "beta": 90.68}, "sites": [["Ca", "2a", 0.0224, 0, 0.0817], ["Y", "2a", 0.0063, 0.6798, 0.4053], ["Al", "2a", 0.4621, 0.1967, 0.8902], ["Al", "2a", 0.4545, 0.4851, 0.6027], ["Al", "2a", 0.5007, 0.8398, 0.7414], ["O", "2a", 0.2028, 0.9839, 0.4044], ["O", "2a", 0.1964, 0.6991, 0.1276], ["O", "2a", 0.2769, 0.4216, 0.4126], ["O", "2a", 0.2976, 0.0064, 0.8197], ["O", "2a", 0.3068, 0.3491, 0.7543], ["O", "2a", 0.3019, 0.6874, 0.6325], ["O", "2a", 0.3246, 0.2351, 0.093]], "relaxed_in": "r²SCAN", "starting_structure": "a calculated one from the Materials Project"}, "ground_state": {"method": "r²SCAN", "program": "dft", "energy_above_hull_meV_per_atom": 30, "magnetic_order": "none"}, "notes_on_the_results": {"notes": ["By Löwdin's projections, Al1's p orbital along the axis of Vzz holds 0.44 electrons, and the two across it 0.42 each on average; Al2's p orbital along the axis of Vzz holds 0.45 electrons, and the two across it 0.41 each on average; Al3's p orbital along the axis of Vzz holds 0.41 electrons, and the two across it 0.41 each on average. These counts move charge from anions to cations, so they compare only between sites with like neighbours, and to about 0.03 electron. In our tests an imbalance of under 0.2 electron followed the gradient poorly.", "The remaining notes are on the crystal's structure and ground state.", "Learned potentials relaxed some other structures of this formula and put them higher, and DFT didn't calculate them, so one may still be lower."]}, "run_times": {"this_property": ["r²SCAN single point with electric field gradients (24 atoms, 128 k-points): 15 s on 16 vCPUs (AMD EPYC).", "r²SCAN single point (24 atoms, 128 k-points): 17 s on 16 vCPUs (AMD EPYC).", "Together these used 8.5 vCPU-minutes."]}}